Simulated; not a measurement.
{"step": "SiHCl* → SiCl* + H*", "face": "hexagonal MoSi₂(10-11)", "about": "Part of a network of reactions for the thermal atomic layer deposition of MoSi2 on itself. The slab was cut from the crystal at rev-vdW-DF2's lattice (a = 4.612, c = 6.600 Å), and is 6.8 Å thick, with its lowest 45% of atoms held and Si outermost. In rev-vdW-DF2 it had the lowest surface energy, by only 0.7%, of 24 endings of 6 low-index faces that aren't polar, each in its smallest cell, at chemical potentials midway between those of the film's equilibria with its two neighbouring solids. In rev-vdW-DF2's tests of this slab with Cl, CO and an adatom, a finer k-mesh than the energies' moved an energy of adsorption by up to 0.02 eV (1.5%), a wider cell (where the site was the same) by 0.02 eV (1.3%), and more held layers by 0.03 eV (2.0%), where the percentages are of those energies' mean size. The solid MoSi2 of a cycle's reactions is the usual form, against which this one's static energy is +0.028 eV an atom in rev-vdW-DF2. The film is taken to be this form of the crystal, though it may grow in another, or be amorphous.", "method": "Plane-wave PAW DFT in our DFT code. rev-vdW-DF2 made the structures and vibrations, from starts that learned potentials proposed, and r²SCAN+rVV10, optB88-vdW and RPBE are single points on those structures. optB88-vdW is close kin to rev-vdW-DF2, so their agreement shows little, and RPBE has no dispersion, so it binds large fragments too weakly. A star marks what is adsorbed. Each fragment is alone in its cell on a clean face, where a film that grows is crowded and rough. Energies are electronic, with no zero-point energy unless they say so. The slab is Mo18Si42, with its lowest 27 atoms held, in a cell of 1.07 nm² by 22.5 Å, with a dipole correction. Its k-mesh is 2×2 shifted for structures and 3×3 for energies, which are extrapolated from a Gaussian smearing of 0.2 eV. Each energy had a search for lower electronic states. rev-vdW-DF2's also tested for a magnet, and the other methods have spin only where it found one. Wavenumbers are with the slab held still, so by the reduced mass the stretch of a bond to one of its atoms is too low, by up to about half where that atom is much the lighter. Reactants and products are each at their lowest found, and apart, from runs that aren't among those timed here. Atoms count as bonded within 1.22 times the sum of their covalent radii plus 0.1 Å, and hollows of different stacking aren't told apart.", "search": "The learned potential PET-MAD began 18 scans and 40 guesses with the bonds half made, and refined the lowest, which it also tried at 24 other places. Another learned potential climbed from 32 copies of the lowest tops. DFT tried 3 of the lowest paths, and a lower one may exist. Moves between sites and conformers are taken to be faster than the step. One calculator jumped between all these structures, which is the likely cause of any warning on its trajectory's energy.", "known_errors": ["Against 15 barriers of small molecules on Ru, Rh, Ir and NiAl, derived from measurements (three are those of functionals that match molecular beams, one of them RPBE), the mean absolute error was 0.41 eV (46% of the mean size) in rev-vdW-DF2, 0.50 (55%) in r²SCAN+rVV10, 0.35 (39%) in optB88-vdW and 0.16 (18%) in RPBE. On average rev-vdW-DF2 put the 7 from the gas 0.56 eV (77%) too low, the 5 splittings on the surface 0.29 eV (31%) too low and the 3 recombinations 0.28 eV (22%) too high. In rev-vdW-DF2, 29 differences between them of over 0.2 eV (0.87 on average) were 58% off, and 86% had the right sign. So rev-vdW-DF2 missed our pass mark (0.2 eV and 25%, with differences under 50% off and 85% right in sign). RPBE met it. Trends between faces are barely tested. No measured case had a halogen, a precursor or a large ligand, or was on Mo or a silicide.", "A random 162 steps were searched again on PET-MAD alone, about three times as hard and from another seed. In rev-vdW-DF2 its top was over 0.1 eV lower (about 14% of a typical barrier) in 24, and that much higher in 11. Only 10 of the lower ones were converged saddles that lead to the products, and those were at most 0.5 eV lower.", "As a test of the program alone, VASP made r²SCAN+rVV10 single points on the same structures for 1099 steps of smaller fragments without spin. Its barriers differed from our DFT code's by a mean 0.004 eV (0.6% of their mean size), and by at most 0.03."], "outcome": "In DFT a rough band between a minimum of the reactants and one of the products showed no saddle above both, so the top is the highest minimum on it.", "top_above_the_reactants_eV": {"rev-vdW-DF2": 0.06, "r²SCAN+rVV10": 0.05, "optB88-vdW": 0.2, "RPBE": 0.06, "range": "0.15 eV, of values near zero (0.15 eV without RPBE)"}, "reaction_energy_eV": {"rev-vdW-DF2": -0.48, "r²SCAN+rVV10": -0.57, "optB88-vdW": -0.37, "RPBE": -0.48, "range": "0.20 eV, 42% of their mean size (0.20 eV without RPBE)", "signs": "agree"}, "rates": {"about": "By transition-state theory, at kT/h over the highest in free energy of the top and the two sides, with no tunnelling, diffusion or count of equivalent paths. Where two fragments meet, a constant is per site, and is to be multiplied by both coverages. The adsorbate's atoms vibrate harmonically on a rigid slab, with imaginary modes and those under 50 cm⁻¹ raised to that, which understates the entropy of what is loosely bound.", "°C": [200, 300, 400], "forward": {"rev-vdW-DF2_zero_point_change_to_the_top_eV": -0.06, "rev-vdW-DF2_prefactor_over_the_top_at_300_°C_per_s": "1.3e+13", "log10_rate_constant_per_s": {"rev-vdW-DF2": [13.0, 13.1, 13.1], "r²SCAN+rVV10": [13.0, 13.1, 13.1], "optB88-vdW": [11.5, 11.9, 12.2], "RPBE": [13.0, 13.1, 13.1], "range": [1.5, 1.2, 0.9], "range_without_RPBE": [1.5, 1.2, 0.9]}}, "backward": {"rev-vdW-DF2_zero_point_change_to_the_top_eV": -0.03, "rev-vdW-DF2_prefactor_over_the_top_at_300_°C_per_s": "1.9e+13", "log10_rate_constant_per_s": {"rev-vdW-DF2": [7.7, 8.7, 9.5], "r²SCAN+rVV10": [6.7, 7.9, 8.8], "optB88-vdW": [7.4, 8.5, 9.3], "RPBE": [7.7, 8.7, 9.5], "range": [1.0, 0.8, 0.7], "range_without_RPBE": [1.0, 0.8, 0.7]}}}, "in_rev-vdW-DF2": {"apart": {"SiHCl*": "Si to 1 Mo and 1 Si", "H*": "H to 1 Mo and 1 Si", "SiCl*": "Si to 2 Mo and 3 Si"}, "along_the_path": {"before": {"eV_against_the_top_on_the_structures_mesh": 0.0, "parting_Si1–H2_Å": 1.91, "bonded": "Si to 2 Mo and 2 Si; H to 1 Mo"}, "top": {"eV_against_the_top_on_the_structures_mesh": 0.0, "parting_Si1–H2_Å": 1.91, "bonded": "Si to 2 Mo and 2 Si; H to 1 Mo"}, "after": {"eV_against_the_top_on_the_structures_mesh": -0.27, "parting_Si1–H2_Å": 2.97, "bonded": "Si to 2 Mo and 2 Si; H to 1 Mo and 1 Si"}}, "at_the_top": {"bonds_to_the_slab_Å": {"Si1–Si(s)": [2.51, 2.54], "Si1–Mo(s)": [2.51, 2.64], "H2–Mo(s)": [1.78]}, "own_bonds_Å": {"Si1–Cl3": 2.08}, "bader_charge_e": -0.27, "bader_charges_e": {"Si1": 0.79, "H2": -0.33, "Cl3": -0.73}, "work_function_eV": {"clean": 5.07, "with_it": 5.07}, "d_band_centre_of_the_bonded_atoms_when_clean_eV": -0.19, "largest_move_of_a_slab_atom_Å": 0.39, "wavenumbers_cm-1": "66 76 177 197 207 390 437 526 1661", "structure_Å": "Si1 0.00 0.00 0.46; H2 0.29 1.88 0.63; Cl3 0.56 -0.16 2.46; Mo(s) 1.37 -0.85 -1.63; Mo(s) 0.00 1.95 -1.12; Si(s) -0.79 -2.19 -0.54; Si(s) -2.43 0.48 0.06"}}, "notes": ["Another path has a saddle in rev-vdW-DF2, at +0.38 eV from this top."], "run_times": ["a search for a fragment's poses with the learned potential PET-MAD (63 atoms): 124 s on 16 vCPUs (AMD EPYC).", "a search for a step's saddles with the learned potential PET-MAD (63 atoms): 1,086 s on 16 vCPUs (Intel Xeon).", "rev-vdW-DF2 search for a saddle and its ends in our DFT code, with the learned potential PET-MAD choosing the steps, 2 runs (63 atoms): 166 to 727 s each on 16 vCPUs (AMD EPYC, Intel Xeon).", "rev-vdW-DF2 relaxation of a slab in our DFT code (60 atoms): 35 s on 16 vCPUs (Intel Xeon).", "rev-vdW-DF2 single point on a slab in our DFT code, with a search for lower electronic states, 3 runs (60 to 63 atoms): 17 to 313 s each on 16 vCPUs (AMD EPYC, Intel Xeon).", "r²SCAN+rVV10 single point on a slab in our DFT code, with a search for lower electronic states, 2 runs (60 to 63 atoms): 61 to 131 s each on 16 vCPUs (AMD EPYC, Intel Xeon).", "optB88-vdW single point on a slab in our DFT code, with a search for lower electronic states, 2 runs (60 to 63 atoms): 48 to 101 s each on 16 vCPUs (Intel Xeon).", "RPBE single point on a slab in our DFT code, with a search for lower electronic states, 2 runs (60 to 63 atoms): 16 to 34 s each on 16 vCPUs (AMD EPYC, Intel Xeon).", "searches for saddles and their ends with a learned potential, and not DFT (63 atoms): 36 s on one shared H100.", "rev-vdW-DF2 force constants of an adsorbate by finite differences in our DFT code (63 atoms): 214 s on 16 vCPUs (Intel Xeon)."]}